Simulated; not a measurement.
{"series": "abstraction by a radical, as the crystal changes (reaction: NH₂(g) + H* → NH₃(g); face: (0001)-2×2 with N adatoms; cover of the other sites: H; at a surface N adatom)", "what_changes": "the crystal", "about": "These values are gathered from the members' own records, and the series may have further members that aren't given here. A pair of members is compared in the methods that have both. The methods disagree on it if two put it in opposite orders, each by more than any stated margin, and it's otherwise too close to tell if one is within that margin. Signs are counted likewise. A percentage is null where the mean size is within the margin. Agreement between methods doesn't show that they're right.", "quantities": [{"quantity": "the largest rise on the whole way from the reactants to the products, any desorption included, in eV", "methods_and_checks": ["Plane-wave PAW DFT on slabs in the DFT code, with no zero-point terms. A learned potential proposed the structures, r²SCAN+rVV10 converged them, and any other method is a single point on those. This sort of step missed our check against measurements. Against 3 measured activation energies for an H atom to take hydrogen from silicon or diamond, with zero-point terms added and the lowest of our mechanisms for each, r²SCAN+rVV10 was off by 0.15 eV on average (131% of their mean size), and too low in each. Most of that error is diamond's, as silicon has almost no barrier. RPBE has no dispersion term, so can put a state that dispersion binds, as it does a large adsorbed molecule, far too high. The methods' agreement is therefore also counted without it."], "members": [{"member": "AlN", "note": "No saddle was found. Its own record lists a doubt. It counts from the gas bound at another site.", "r²SCAN+rVV10": 2.27, "HSE06-D3(BJ)": 2.25, "rev-vdW-DF2": 2.17, "RPBE": 1.65, "ωB97M-V": 2.17}, {"member": "GaN", "note": "Its own record lists a doubt.", "r²SCAN+rVV10": 1.78, "HSE06-D3(BJ)": 1.79, "rev-vdW-DF2": 1.61, "RPBE": 1.08}, {"member": "InN", "note": "Its own record lists a doubt.", "r²SCAN+rVV10": 1.35, "HSE06-D3(BJ)": 1.36, "rev-vdW-DF2": 1.11, "RPBE": 0.63}], "agreement": {"margin": 0.03, "all methods but RPBE": {"on_each_member's_sign": {"agree": 3, "disagree": 0}, "on_each_pair's_order": {"agree": 3, "disagree": 0}}, "all methods": {"on_each_member's_sign": {"agree": 3, "disagree": 0}, "on_each_pair's_order": {"agree": 3, "disagree": 0}}, "HSE06-D3(BJ) against r²SCAN+rVV10": {"on_each_member's_sign": {"agree": 3, "disagree": 0}, "on_each_pair's_order": {"agree": 3, "disagree": 0}, "mean_difference": 0.0, "mean_absolute_difference_as_percent_of_the_mean_size": 0.7, "mean_absolute_difference_in_changes_between_members_as_percent_of_their_mean_size": 3.3}, "rev-vdW-DF2 against r²SCAN+rVV10": {"on_each_member's_sign": {"agree": 3, "disagree": 0}, "on_each_pair's_order": {"agree": 3, "disagree": 0}, "mean_difference": -0.17, "mean_absolute_difference_as_percent_of_the_mean_size": 9.4, "mean_absolute_difference_in_changes_between_members_as_percent_of_their_mean_size": 15.2}, "RPBE against r²SCAN+rVV10": {"on_each_member's_sign": {"agree": 3, "disagree": 0}, "on_each_pair's_order": {"agree": 3, "disagree": 0}, "mean_difference": -0.68, "mean_absolute_difference_as_percent_of_the_mean_size": 37.8, "mean_absolute_difference_in_changes_between_members_as_percent_of_their_mean_size": 10.9}}}, {"quantity": "the adsorption energy, in eV", "methods_and_checks": ["Plane-wave PAW DFT on slabs in the DFT code, with no zero-point terms. A learned potential proposed the structures, r²SCAN+rVV10 converged them, and any other method is a single point on those. This sort of step missed our check against measurements. Against 3 measured activation energies for an H atom to take hydrogen from silicon or diamond, with zero-point terms added and the lowest of our mechanisms for each, r²SCAN+rVV10 was off by 0.15 eV on average (131% of their mean size), and too low in each. Most of that error is diamond's, as silicon has almost no barrier. RPBE has no dispersion term, so can put a state that dispersion binds, as it does a large adsorbed molecule, far too high. The methods' agreement is therefore also counted without it."], "members": [{"member": "AlN", "note": "Its own record lists a doubt. In its adsorbed state the surface is already a radical, so the gas has begun to react.", "r²SCAN+rVV10": -1.99, "HSE06-D3(BJ)": -1.93, "rev-vdW-DF2": -2.02, "RPBE": -1.5, "ωB97M-V": -1.83}, {"member": "GaN", "note": "Its own record lists a doubt. In its adsorbed state the surface is already a radical, so the gas has begun to react.", "r²SCAN+rVV10": -1.75, "HSE06-D3(BJ)": -1.69, "rev-vdW-DF2": -1.71, "RPBE": -1.18}, {"member": "InN", "note": "Its own record lists a doubt. In its adsorbed state the surface is already a radical, so the gas has begun to react.", "r²SCAN+rVV10": -1.4, "HSE06-D3(BJ)": -1.35, "rev-vdW-DF2": -1.31, "RPBE": -0.83}], "agreement": {"margin": 0.03, "all methods but RPBE": {"on_each_member's_sign": {"agree": 3, "disagree": 0}, "on_each_pair's_order": {"agree": 3, "disagree": 0}}, "all methods": {"on_each_member's_sign": {"agree": 3, "disagree": 0}, "on_each_pair's_order": {"agree": 3, "disagree": 0}}, "HSE06-D3(BJ) against r²SCAN+rVV10": {"on_each_member's_sign": {"agree": 3, "disagree": 0}, "on_each_pair's_order": {"agree": 3, "disagree": 0}, "mean_difference": 0.0567, "mean_absolute_difference_as_percent_of_the_mean_size": 3.3, "mean_absolute_difference_in_changes_between_members_as_percent_of_their_mean_size": 1.7}, "rev-vdW-DF2 against r²SCAN+rVV10": {"on_each_member's_sign": {"agree": 3, "disagree": 0}, "on_each_pair's_order": {"agree": 3, "disagree": 0}, "mean_difference": 0.0333, "mean_absolute_difference_as_percent_of_the_mean_size": 3.1, "mean_absolute_difference_in_changes_between_members_as_percent_of_their_mean_size": 20.3}, "RPBE against r²SCAN+rVV10": {"on_each_member's_sign": {"agree": 3, "disagree": 0}, "on_each_pair's_order": {"agree": 3, "disagree": 0}, "mean_difference": 0.543, "mean_absolute_difference_as_percent_of_the_mean_size": 31.7, "mean_absolute_difference_in_changes_between_members_as_percent_of_their_mean_size": 13.6}}}, {"quantity": "the reaction energy, in eV", "methods_and_checks": ["Plane-wave PAW DFT on slabs in the DFT code, with no zero-point terms. A learned potential proposed the structures, r²SCAN+rVV10 converged them, and any other method is a single point on those. This sort of step missed our check against measurements. Against 3 measured activation energies for an H atom to take hydrogen from silicon or diamond, with zero-point terms added and the lowest of our mechanisms for each, r²SCAN+rVV10 was off by 0.15 eV on average (131% of their mean size), and too low in each. Most of that error is diamond's, as silicon has almost no barrier. RPBE has no dispersion term, so can put a state that dispersion binds, as it does a large adsorbed molecule, far too high. The methods' agreement is therefore also counted without it."], "members": [{"member": "AlN", "note": "Its own record lists a doubt.", "r²SCAN+rVV10": 0.28, "HSE06-D3(BJ)": 0.32, "rev-vdW-DF2": 0.16, "RPBE": 0.15, "ωB97M-V": 0.35}, {"member": "GaN", "note": "Its own record lists a doubt.", "r²SCAN+rVV10": 0.04, "HSE06-D3(BJ)": 0.1, "rev-vdW-DF2": -0.1, "RPBE": -0.1}, {"member": "InN", "note": "Its own record lists a doubt.", "r²SCAN+rVV10": -0.05, "HSE06-D3(BJ)": 0.0, "rev-vdW-DF2": -0.2, "RPBE": -0.21}], "agreement": {"margin": 0.03, "all methods but RPBE": {"on_each_member's_sign": {"agree": 1, "disagree": 1, "too_close_to_tell": 1}, "on_each_pair's_order": {"agree": 3, "disagree": 0}}, "all methods": {"on_each_member's_sign": {"agree": 1, "disagree": 1, "too_close_to_tell": 1}, "on_each_pair's_order": {"agree": 3, "disagree": 0}}, "HSE06-D3(BJ) against r²SCAN+rVV10": {"on_each_member's_sign": {"agree": 2, "disagree": 0, "too_close_to_tell": 1}, "on_each_pair's_order": {"agree": 3, "disagree": 0}, "mean_difference": 0.05, "mean_absolute_difference_as_percent_of_the_mean_size": 40.5, "mean_absolute_difference_in_changes_between_members_as_percent_of_their_mean_size": 6.1}, "rev-vdW-DF2 against r²SCAN+rVV10": {"on_each_member's_sign": {"agree": 2, "disagree": 1}, "on_each_pair's_order": {"agree": 3, "disagree": 0}, "mean_difference": -0.137, "mean_absolute_difference_as_percent_of_the_mean_size": 110.8, "mean_absolute_difference_in_changes_between_members_as_percent_of_their_mean_size": 9.1}, "RPBE against r²SCAN+rVV10": {"on_each_member's_sign": {"agree": 2, "disagree": 1}, "on_each_pair's_order": {"agree": 3, "disagree": 0}, "mean_difference": -0.143, "mean_absolute_difference_as_percent_of_the_mean_size": 116.2, "mean_absolute_difference_in_changes_between_members_as_percent_of_their_mean_size": 9.1}}}]}